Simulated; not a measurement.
{"formula": "CdO", "space_group": "Pm-3n", "property": "band gap", "method": {"name": "HSE06, without phonons or spin–orbit coupling, but for the values that name the coupling", "program": "dft", "known_error": "In our tests on 31 oxides and halides of Zn, Cd, Ga, In, Ge, Sn or Sb, HSE06's gap was nearly always narrower than the measured one, by 0.55 eV on average."}, "structure": {"cell": {"a": 6.216}, "sites": [["Cd", "6c", 0.25, 0, 0.5], ["O", "6d", 0.25, 0.5, 0]], "relaxed_in": "r²SCAN", "starting_structure": "a calculated one from the Open Quantum Materials Database"}, "values": {"band_gap_eV": 1.56, "gap_type": "direct", "valence_top_at": "Γ", "conduction_bottom_at": "Γ", "least_direct_gap_eV": 1.56, "band_gap_with_spin_orbit_eV": 1.54}, "measured": ["Measured on CdO (rock-salt, Fm-3m): band gap 0.8 eV (298 K, indirect).", "Measured on CdO (Fm-3m): optical gap 2.5 eV (direct).", "Measured on CdO (Fm-3m): optical gap 2.29 eV (polycrystal, direct, Burstein-shifted, electron concentration 0.9 to 1.6e20 cm-3, photocurrent quantum yield spectra).", "Measured on CdO (rocksalt, Fm-3m): smallest direct gap 2.3 eV (optical band gap).", "Measured on CdO (Fm-3m): smallest direct gap 2.22 eV (polycrystal, optical, degenerate n-type, annealed at 800 C, Burstein-shifted, photocurrent spectroscopy).", "Measured on CdO (Fm-3m): smallest direct gap 2.3 eV (approximate)."], "ground_state": {"method": "r²SCAN", "program": "dft", "energy_above_hull_meV_per_atom": 167, "band_gap_eV": 0.59, "magnetic_order": "none"}, "notes_on_the_results": {"notes": ["The gap with spin–orbit coupling is HSE06's, less the 0.02 eV that the coupling takes from the gap in r²SCAN on this structure.", "The remaining notes are on the crystal's structure and ground state.", "The crystal lies 167 meV per atom above another structure of this formula, a measured one (COD 9006671) in space group Fm-3m."]}, "run_times": {"this_property": ["HSE06 single point with band energies (12 atoms, 54 k-points, bands at 2 k-points): 19 s on 16 vCPUs (AMD EPYC).", "r²SCAN+SOC single point with band energies (12 atoms, 54 k-points, with a search for the band edges over many further k-points): 8 s on 16 vCPUs (AMD EPYC).", "Together these used 7.2 vCPU-minutes.", "Of these, the runs added for a study of the band edges with spin–orbit coupling (methods run: r²SCAN+SOC) used 2.1 vCPU-minutes.", "A calculation may also rest on runs that weren't added for it."]}}